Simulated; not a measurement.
{"formula": "GaN", "crystal": "GaN", "space_group": "P6_3mc", "property": "how much a point defect lowers the lattice thermal conductivity", "of": {"defect": "Mg on Ga's site", "site": "2b (0.3333, 0.6667, 0)", "charge": -1, "unpaired_electrons": 0, "guest's_distance_from_that_site_in_r²SCAN_Å": 0.01, "masses_amu": {"Mg": 24.3, "Ga": 69.7}, "1e20_per_cm3_as_percent_of_the_atoms": 0.11}, "series": ["Defects on Ga's site in GaN, at a charge of −1, as scatterers of heat", "Mg on Ga's site in GaN, at each charge, as a scatterer of heat", "Mg on Ga's site in different crystals, at a charge of −1, as a scatterer of heat"], "method": {"programs": "VASP 6.6.1 for the forces, phono3py 4.13 for three-phonon scattering and the Boltzmann equation, FourPhonon 1.3 for four-phonon scattering, and our own scripts for the sum over the three lowest branches, isotope scattering (by Tamura's formula), relaxations, force constants and T-matrix", "steps": ["The defect's spin and starting structure were taken from a separate search of ours in VASP, among several structures. By that search's energies in r²SCAN, set against HSE06's band edges, this is its stable charge for Fermi levels from 0.32 to 3.21 eV above the valence-band top, in a gap of 3.21 eV.", "It was relaxed in r²SCAN in supercells of 72 and 192 sites, and from r²SCAN's structure in HSE06 and in PBEsol in 72, each at that method's own lattice constants, in a uniform background charge. Since one k-point can distort a defect in the small supercell, r²SCAN relaxed it there with 3 symmetric ones, and the force that one alone then leaves was taken out of the other two methods' relaxations. Its distances and stretching constants are given for the large supercell in r²SCAN, and for the small one in the other two.", "In each of those, force constants were calculated for the guest and its first neighbours, and for any far-moved or spin-bearing atoms and their neighbours, by moves of ±0.02 Å, with symmetry used for equivalent atoms. In r²SCAN's small supercell that was done for the nearest 18 atoms, out to about the second neighbours, and every method takes the outer ones' part from there. HSE06 and PBEsol take the change from the small supercell to the large one from r²SCAN. Further out, to about 9 Å, the change in the force constants comes from the defect's strain and the pure crystal's third-order constants.", "Each phonon's rate of scattering is the T-matrix's, which holds to all orders for one defect in an endless crystal (after Mingo and others, 2010). It's averaged over the defect's orientations, multiplied by the concentration, and added to the phonon's other rates. A rate that is given for a frequency is a weighted mean over the phonons within about 12% of it, each scaled to it as the fourth power (or within about 20% and as the square, for the pure crystal's). So near a sharp resonance it can be far from the rate at that very frequency. Mass and bonds interfere, so their separate parts don't add up to the whole. A resonance here is a frequency at which one scattering channel's phase shift rises through an odd multiple of π/2, where that channel scatters as strongly as it can. It may be sharp or very broad, and is counted only if the shift goes on by at least 0.1π before it falls back. The shifts are found with the crystal's spectrum smoothed over about 0.2% of its highest frequency, so a resonance that needs a sharper feature of that spectrum, such as a flat band's edge, isn't counted. In 200 tests on coarser grids of frequencies and wavevectors, 96% gave the same result within 3%. In the others the lowest resonance moved by up to 60%, or was found on only one grid.", "The pure crystal was relaxed in each method, at 0 K and with no thermal expansion. HSE06's was relaxed in r²SCAN with the hybrid's change in the forces and stress added, as found in a supercell of 72 atoms.", "Its harmonic force constants come from moving each atom by ±0.02 Å, in r²SCAN in a supercell of 192 atoms. HSE06's and PBEsol's are those, plus the method's own difference from r²SCAN in 72 atoms. Each supercell has one k-point, away from Γ, and a cutoff of 420 eV. The dipoles' long-range part has VASP's Born charges in PBEsol, and the electronic permittivity in r²SCAN from our DFT code. It's multiplied by 1.05 in HSE06 and 0.91 in PBEsol, as fitted to their distant force constants.", "Its third- and fourth-order constants were fitted to the forces in small, randomly shaken supercells, in r²SCAN and in PBEsol. HSE06 has no fit of its own. It takes r²SCAN's, with the third order multiplied by 0.99, the ratio of the two methods' cubic forces in one shaken supercell.", "The conductivity is the lattice's alone, with three-phonon, four-phonon and natural isotope scattering, and is a mean over directions unless one is named. Relaxation times were summed over a mesh of 10,935 wavevectors, except in the three lowest branches, which our own script summed over 6,000 distinct ones that crowd towards Γ. There the three- and four-phonon rates are interpolated, with the three-phonon ones near Γ calculated on meshes two and four times as fine. For longer waves than were calculated, both are taken to fall as the square of the frequency. What the full solution of the Boltzmann equation adds to the relaxation times' result was taken from a mesh of 2,025 wavevectors, and the tunnelling between branches was added."], "known_error": "This method missed our pass mark against measurements at 300 K. For 11 impurities that give few free carriers, r²SCAN's added thermal resistivity is typically off by a factor of 1.6, either way, where the mark was 1.5. The worst three are off by 2.5 to 3, and the conductivity itself typically by 22%. Of 21 pairs of their samples that differ clearly, 15 are in the right order. A twelfth impurity gave no result. It's much worse for dopants that give free carriers. For five in Si, 3C-SiC and GaN, the measured added resistivity is typically four times r²SCAN's, and can be far more, probably because the carriers' own scattering is left out. So these values aren't those of a crystal with that many free carriers. The change in the force constants is cut off beyond the nearest atoms, in every method alike. Against r²SCAN's own forces for a frozen sound wave, on ten dopants, that put the bonds' part of the scattering off by about 10% in the middle of the acoustic band, and by a typical factor of 1.5 (2.7 at worst) at the lowest frequencies tested, either way. Against published calculations of 12 defects, r²SCAN's added resistivity is within 40% for nine. For three shallow dopants it's about two to four times smaller than theirs, which we haven't explained."}, "results": {"r²SCAN": {"mean_conductivity_at_300_K_without_free_carriers_W_per_m_K": {"pure": 236, "1e17 per cm³": 236, "1e18 per cm³": 235, "1e19 per cm³": 221, "1e20 per cm³": 162, "1e21 per cm³": 72.9}, "defects_per_cm3_that_lower_it_by": {"a tenth": 1.7e+19, "half": 3e+20}, "with_1e20_defects_per_cm3": {"fall_at_300_K_percent": 32, "added_thermal_resistivity_at_300_K_m_K_per_kW": 1.9, "conductivity_at_300_K_with_part_of_the_scattering_W_per_m_K": {"the change of mass alone": 170, "the change of the bonds alone": 189}, "other_conductivities_W_per_m_K": {"across c, at 300 K": {"pure": 234, "with_defects": 161}, "along c, at 300 K": {"pure": 241, "with_defects": 163}, "at 200 K": {"pure": 388, "with_defects": 251}, "at 400 K": {"pure": 169, "with_defects": 121}, "at 600 K": {"pure": 106, "with_defects": 81.4}, "with boundaries that limit free paths to 20 nm, at 300 K": {"pure": 21.3, "with_defects": 18.3}, "with boundaries that limit free paths to 100 nm, at 300 K": {"pure": 61.5, "with_defects": 44.9}, "with boundaries that limit free paths to 1000 nm, at 300 K": {"pure": 147, "with_defects": 94.9}}, "below_which_half_of_the_heat_is_carried_by_relaxation_times_at_300_K": {"frequency_THz": {"pure": 3.5}, "free_path_nm": {"pure": 350}}, "mean_scattering_rates_of_phonons_at_300_K_per_ns": {"1 THz": {"by_the_defects": 0.036, "by_their_mass_alone": 0.018, "by_their_bonds_alone": 0.018, "in_the_pure_crystal": 1.3}, "1.5 THz": {"by_the_defects": 0.17, "by_their_mass_alone": 0.092, "by_their_bonds_alone": 0.09, "in_the_pure_crystal": 2.2}, "2 THz": {"by_the_defects": 0.52, "by_their_mass_alone": 0.28, "by_their_bonds_alone": 0.29, "in_the_pure_crystal": 3.9}, "3 THz": {"by_the_defects": 2.5, "by_their_mass_alone": 1.4, "by_their_bonds_alone": 1.7, "in_the_pure_crystal": 12}, "4 THz": {"by_the_defects": 7.9, "by_their_mass_alone": 4.9, "by_their_bonds_alone": 11, "in_the_pure_crystal": 30}, "6 THz": {"by_the_defects": 35, "by_their_mass_alone": 37, "by_their_bonds_alone": 13, "in_the_pure_crystal": 27}}}, "lowest_resonance": {"frequency_THz": 7.5}, "the_guest's_neighbours": [{"to": "3 N", "distance_Å": 2.03, "stretching_constant_eV_per_Å2": 6.5}, {"to": "1 N", "distance_Å": 2.05, "stretching_constant_eV_per_Å2": 5.9}], "Ga's_neighbours_in_the_pure_crystal": [{"to": "4 N", "distance_Å": 1.95, "stretching_constant_eV_per_Å2": 8.2}], "principal_stiffnesses_against_moving_that_atom_alone_eV_per_Å2": {"Mg": [13.0, 14.4, 14.4], "Ga in the pure crystal": [18.7, 19.2, 19.2]}}, "HSE06": {"mean_conductivity_at_300_K_without_free_carriers_W_per_m_K": {"pure": 234, "1e17 per cm³": 234, "1e18 per cm³": 233, "1e19 per cm³": 221, "1e20 per cm³": 165, "1e21 per cm³": 75.4}, "defects_per_cm3_that_lower_it_by": {"a tenth": 2e+19, "half": 3.3e+20}, "with_1e20_defects_per_cm3": {"fall_at_300_K_percent": 30, "added_thermal_resistivity_at_300_K_m_K_per_kW": 1.8, "conductivity_at_300_K_with_part_of_the_scattering_W_per_m_K": {"the change of mass alone": 174, "the change of the bonds alone": 188}, "other_conductivities_W_per_m_K": {"across c, at 300 K": {"pure": 235, "with_defects": 166}, "along c, at 300 K": {"pure": 234, "with_defects": 164}, "at 200 K": {"pure": 390, "with_defects": 257}, "at 400 K": {"pure": 167, "with_defects": 123}, "at 600 K": {"pure": 104, "with_defects": 82.0}, "with boundaries that limit free paths to 20 nm, at 300 K": {"pure": 21.5, "with_defects": 18.5}, "with boundaries that limit free paths to 100 nm, at 300 K": {"pure": 60.9, "with_defects": 45.2}, "with boundaries that limit free paths to 1000 nm, at 300 K": {"pure": 144, "with_defects": 95.3}}, "below_which_half_of_the_heat_is_carried_by_relaxation_times_at_300_K": {"frequency_THz": {"pure": 3.4}, "free_path_nm": {"pure": 370}}, "mean_scattering_rates_of_phonons_at_300_K_per_ns": {"1 THz": {"by_the_defects": 0.035, "by_their_mass_alone": 0.018, "by_their_bonds_alone": 0.018, "in_the_pure_crystal": 1.2}, "1.5 THz": {"by_the_defects": 0.17, "by_their_mass_alone": 0.088, "by_their_bonds_alone": 0.09, "in_the_pure_crystal": 2.1}, "2 THz": {"by_the_defects": 0.51, "by_their_mass_alone": 0.27, "by_their_bonds_alone": 0.29, "in_the_pure_crystal": 3.9}, "3 THz": {"by_the_defects": 2.4, "by_their_mass_alone": 1.3, "by_their_bonds_alone": 1.7, "in_the_pure_crystal": 12}, "4 THz": {"by_the_defects": 7.5, "by_their_mass_alone": 4.5, "by_their_bonds_alone": 11, "in_the_pure_crystal": 30}, "6 THz": {"by_the_defects": 33, "by_their_mass_alone": 35, "by_their_bonds_alone": 14, "in_the_pure_crystal": 29}}}, "lowest_resonance": {"frequency_THz": 7.6}, "the_guest's_neighbours": [{"to": "3 N", "distance_Å": 2.02, "stretching_constant_eV_per_Å2": 6.6}, {"to": "1 N", "distance_Å": 2.05, "stretching_constant_eV_per_Å2": 5.8}], "Ga's_neighbours_in_the_pure_crystal": [{"to": "3 N", "distance_Å": 1.94, "stretching_constant_eV_per_Å2": 8.1}, {"to": "1 N", "distance_Å": 1.95, "stretching_constant_eV_per_Å2": 7.6}], "principal_stiffnesses_against_moving_that_atom_alone_eV_per_Å2": {"Mg": [12.9, 14.3, 14.3], "Ga in the pure crystal": [18.4, 19.4, 19.4]}}, "PBEsol": {"mean_conductivity_at_300_K_without_free_carriers_W_per_m_K": {"pure": 221, "1e17 per cm³": 221, "1e18 per cm³": 219, "1e19 per cm³": 207, "1e20 per cm³": 153, "1e21 per cm³": 69.0}, "defects_per_cm3_that_lower_it_by": {"a tenth": 1.8e+19, "half": 3.1e+20}, "with_1e20_defects_per_cm3": {"fall_at_300_K_percent": 31, "added_thermal_resistivity_at_300_K_m_K_per_kW": 2.0, "conductivity_at_300_K_with_part_of_the_scattering_W_per_m_K": {"the change of mass alone": 161, "the change of the bonds alone": 176}, "other_conductivities_W_per_m_K": {"across c, at 300 K": {"pure": 220, "with_defects": 153}, "along c, at 300 K": {"pure": 223, "with_defects": 154}, "at 200 K": {"pure": 367, "with_defects": 239}, "at 400 K": {"pure": 157, "with_defects": 114}, "at 600 K": {"pure": 97.0, "with_defects": 76.0}, "with boundaries that limit free paths to 20 nm, at 300 K": {"pure": 20.6, "with_defects": 17.8}, "with boundaries that limit free paths to 100 nm, at 300 K": {"pure": 58.6, "with_defects": 43.4}, "with boundaries that limit free paths to 1000 nm, at 300 K": {"pure": 138, "with_defects": 90.3}}, "below_which_half_of_the_heat_is_carried_by_relaxation_times_at_300_K": {"frequency_THz": {"pure": 3.4}, "free_path_nm": {"pure": 350}}, "mean_scattering_rates_of_phonons_at_300_K_per_ns": {"1 THz": {"by_the_defects": 0.042, "by_their_mass_alone": 0.02, "by_their_bonds_alone": 0.023, "in_the_pure_crystal": 1.3}, "1.5 THz": {"by_the_defects": 0.2, "by_their_mass_alone": 0.099, "by_their_bonds_alone": 0.11, "in_the_pure_crystal": 2.4}, "2 THz": {"by_the_defects": 0.61, "by_their_mass_alone": 0.31, "by_their_bonds_alone": 0.36, "in_the_pure_crystal": 4.1}, "3 THz": {"by_the_defects": 2.9, "by_their_mass_alone": 1.5, "by_their_bonds_alone": 2.3, "in_the_pure_crystal": 13}, "4 THz": {"by_the_defects": 9.3, "by_their_mass_alone": 5.6, "by_their_bonds_alone": 17, "in_the_pure_crystal": 33}, "6 THz": {"by_the_defects": 36, "by_their_mass_alone": 40, "by_their_bonds_alone": 14, "in_the_pure_crystal": 29}}}, "lowest_resonance": {"frequency_THz": 7.3}, "the_guest's_neighbours": [{"to": "3 N", "distance_Å": 2.02, "stretching_constant_eV_per_Å2": 6.6}, {"to": "1 N", "distance_Å": 2.04, "stretching_constant_eV_per_Å2": 5.9}], "Ga's_neighbours_in_the_pure_crystal": [{"to": "4 N", "distance_Å": 1.95, "stretching_constant_eV_per_Å2": 7.9}], "principal_stiffnesses_against_moving_that_atom_alone_eV_per_Å2": {"Mg": [12.6, 13.9, 13.9], "Ga in the pure crystal": [17.7, 18.4, 18.4]}}}, "agreement": "At 300 K, 1e20 of these defects per cm³ lower the mean conductivity by 32% in r²SCAN, 30% in HSE06 and 31% in PBEsol. So the methods agree closely on the added resistivity, whose largest value is 1.12 times the smallest. Beside that of the Ga that it replaces, the guest's mean stiffness is 27% lower in r²SCAN, 27% lower in HSE06 and 26% lower in PBEsol. In r²SCAN the change of mass alone scatters more than that of the bonds; in HSE06 and PBEsol the changes of mass and of the bonds scatter about equally. The lowest resonance is at 7.5 THz in r²SCAN, 7.6 THz in HSE06 and 7.3 THz in PBEsol.", "structure": {"host": {"cell_in_Å": {"r²SCAN": {"a": 3.189, "c": 5.193}, "HSE06": {"a": 3.184, "c": 5.18}, "PBEsol": {"a": 3.181, "c": 5.182}}, "sites_in_r²SCAN": [["Ga", "2b", 0.3333, 0.6667, 0.0], ["N", "2b", 0.3333, 0.6667, 0.3768]], "starting_structure": "a calculated one from the Materials Project"}, "the_guest's_place_in_r²SCAN_as_fractions_of_the_cell": [0.333, 0.667, 0.998], "nearby_atoms_in_r²SCAN_in_Å_from_the_guest_with_x_along_a_and_y_in_the_plane_of_a_and_b": [["Mg", 0.0, 0.0, 0.0], ["N", 1.67, -0.96, -0.65], ["N", 0.0, 1.92, -0.65], ["N", -1.66, -0.96, -0.65], ["N", 0.0, 0.0, 2.05], ["Ga", 1.6, -0.93, -2.57], ["Ga", 0.0, 1.85, -2.57], ["Ga", -1.6, -0.93, -2.57], ["Ga", 1.58, -0.91, 2.61], ["Ga", -1.58, 2.76, 0.0], ["Ga", 0.0, 1.82, 2.61], ["Ga", 1.6, -2.75, 0.0], ["Ga", 3.18, -0.01, 0.0], ["Ga", 1.58, 2.76, 0.0], ["Ga", -3.18, -0.01, 0.0], ["Ga", -1.58, -0.91, 2.61], ["Ga", -1.6, -2.75, 0.0], ["N", 0.0, 0.0, -3.22]]}, "notes": {"on all the methods": ["These values are for this defect alone, spread at random, with no clusters or precipitates. The higher concentrations may be far more than the crystal can dissolve.", "A charged defect comes with free carriers or with other defects that balance its charge, and their own scattering is left out, as is any heat that carriers conduct. For a shallow dopant, the free carriers can scatter more than the dopant does.", "The charge's pull on the ions is included only within the supercell. In 16 tests in r²SCAN, carrying it on to 11 Å by Coulomb's law typically raised the added resistivity by about 10% (from −4 to +21%), so it's probably a little low here, unless other charges screen that pull. The rates at the lowest frequencies typically rose by half, and at most nearly threefold, while some others fell. In 56 more tests it moved the lowest resonance by over 10% in about a tenth, and at most by a factor of two.", "Spin–orbit coupling is left out.", "In r²SCAN, the added resistivity at 1e20 per cm³ changes by 1.4% without the finest mesh of wavevectors, by relaxation times, and by 3.3% if the second neighbours' own force constants come from the strain alone.", "The pure crystal's own force constants and scattering rates were calculated once beforehand, in 599 core-hours, which the runs below leave out.", "VASP prints its BRMIX warning once in a charged cell's first, rough run, since that starts from neutral atoms' density. That one is harmless."]}, "run_times": ["r²SCAN relaxation in VASP, 2 runs (72 to 192 atoms): 674 to 2,133 s each on 32 vCPUs (AMD EPYC, Intel Xeon).", "r²SCAN relaxation in VASP (72 atoms): 170 s on 16 vCPUs (AMD EPYC).", "r²SCAN force constants in VASP, 2 runs (72 atoms): 1,326 to 2,023 s each on 16 vCPUs (AMD EPYC).", "the change in the force constants, and the supercell's stability, 4 runs: 1 to 2 s each on 4 vCPUs (AMD EPYC, Intel Xeon).", "r²SCAN force constants in VASP, 3 runs (192 atoms): 2,420 to 4,570 s each on 32 vCPUs (AMD EPYC, Intel Xeon).", "the T-matrix, and the Boltzmann equation in phono3py, 3 runs: 215 to 259 s each on 16 vCPUs (AMD EPYC).", "the scattering's phase shifts, for any resonances, 3 runs: 70 to 77 s each on 16 vCPUs (AMD EPYC).", "HSE06 relaxation in VASP (72 atoms): 556 s on 32 vCPUs (AMD EPYC).", "HSE06 force constants in VASP, 3 runs (72 atoms): 1,040 to 1,946 s each on 32 vCPUs (AMD EPYC, Intel Xeon).", "PBEsol relaxation in VASP (72 atoms): 124 s on 16 vCPUs (Intel Xeon).", "PBEsol force constants in VASP (72 atoms): 802 s on 16 vCPUs (AMD EPYC)."]}